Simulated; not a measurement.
{"series": "on several surfaces: MeSO₃H replaces a surface OH with O₃SMe, releasing H₂O", "what_changes": "the surface", "about": "These values are gathered from the members' own records, and the series may have further members that aren't given here. A pair of members is compared in the methods that have both. The methods disagree on it if two put it in opposite orders, each by more than any stated margin, and it's otherwise too close to tell if one is within that margin. Signs are counted likewise. A percentage is null where the mean size is within the margin. Agreement between methods doesn't show that they're right.", "quantities": [{"quantity": "the barrier from the lowest earlier minimum on the surface to the saddle, in eV"}, {"quantity": "the largest rise on the whole way from the reactants to the products, any desorption included, in eV"}, {"quantity": "the saddle's energy from the gas, in eV"}, {"quantity": "the adsorption energy, in eV", "methods_and_checks": [{"for": ["amorphous SiO₂ with 4.1 OH per nm²", "α-cristobalite SiO₂(101) with 4.9 single silanols per nm²"], "about": "Plane-wave PAW DFT on slabs in the DFT code, with no zero-point terms. A learned potential proposed the structures, r²SCAN+rVV10 converged them, and any other method is a single point on those. This sort of step hasn't been checked against measurements. Where 17 of our saddles' energies from the gas were set against experiments, mostly for small molecules on silicon and metals, r²SCAN+rVV10 was off by 0.38 eV on average (70% of their mean size), and too low in 16. On the same structures the error was 0.30 eV (55%) in rev-vdW-DF2, 0.28 eV (51%) in RPBE. RPBE has no dispersion term, so can put a state that dispersion binds, as it does a large adsorbed molecule, far too high. The methods' agreement is therefore also counted without it. A value “on a cluster” is a hybrid's on the slab, corrected to the named method on a cluster that is cut from it, and so isn't independent of that hybrid's."}, {"for": ["hydroxylated anatase TiO₂(001), with 4.7 terminal OH per nm²", "hydroxylated monoclinic HfO₂(-111), with 2.3 terminal OH and 2.3 bridging OH per nm²", "hydroxylated monoclinic ZrO₂(-111), with 4.5 bridging OH per nm²", "hydroxylated rutile SnO₂(110), with 4.7 terminal OH and 4.7 bridging OH per nm²", "hydroxylated α-Al₂O₃(0001), with 15.3 bridging OH per nm²", "hydroxylated β-Ga₂O₃(010), with 5.8 terminal OH and 5.8 bridging OH per nm²"], "about": "Plane-wave PAW DFT on slabs in the DFT code, with no zero-point terms. A learned potential proposed the structures, r²SCAN+rVV10 converged them, and any other method is a single point on those. This sort of step hasn't been checked against measurements. Where 17 of our saddles' energies from the gas were set against experiments, mostly for small molecules on silicon and metals, r²SCAN+rVV10 was off by 0.38 eV on average (70% of their mean size), and too low in 16. On the same structures the error was 0.30 eV (55%) in rev-vdW-DF2, 0.28 eV (51%) in RPBE. RPBE has no dispersion term, so can put a state that dispersion binds, as it does a large adsorbed molecule, far too high. The methods' agreement is therefore also counted without it."}], "members": [{"member": "amorphous SiO₂ with 4.1 OH per nm²", "note": "It lies at whichever site of one amorphous patch its own search chose, so a difference from another member can be that of their sites.", "r²SCAN+rVV10": -1.13, "CCSD(T) on a cluster": -1.13, "HSE06-D3(BJ)": -1.21, "rev-vdW-DF2": -1.07, "RPBE": -0.27, "ωB97M-V": -1.13}, {"member": "hydroxylated anatase TiO₂(001), with 4.7 terminal OH per nm²", "note": "Its own record lists a doubt. Its path starts with one bond already parted, for which no saddle was located. Its barrier is out of a deeper well, in which a bond has already changed.", "r²SCAN+rVV10": -1.03, "HSE06-D3(BJ)": -1.11, "rev-vdW-DF2": -0.94, "RPBE": -0.38, "ωB97M-V": -0.95}, {"member": "hydroxylated monoclinic HfO₂(-111), with 2.3 terminal OH and 2.3 bridging OH per nm²", "r²SCAN+rVV10": -1.58, "HSE06-D3(BJ)": -1.5, "rev-vdW-DF2": -1.27, "RPBE": -0.12, "ωB97M-V": -1.63}, {"member": "hydroxylated monoclinic ZrO₂(-111), with 4.5 bridging OH per nm²", "note": "Its own record lists a doubt. In its adsorbed state a bond of the surface's own has already changed.", "r²SCAN+rVV10": -1.29, "HSE06-D3(BJ)": -1.43, "rev-vdW-DF2": -1.13, "RPBE": -0.38, "ωB97M-V": -1.24}, {"member": "hydroxylated rutile SnO₂(110), with 4.7 terminal OH and 4.7 bridging OH per nm²", "r²SCAN+rVV10": -0.9, "HSE06-D3(BJ)": -0.95, "rev-vdW-DF2": -0.76, "RPBE": -0.1}, {"member": "hydroxylated α-Al₂O₃(0001), with 15.3 bridging OH per nm²", "note": "Its own record lists a doubt.", "r²SCAN+rVV10": -1.03, "HSE06-D3(BJ)": -1.09, "rev-vdW-DF2": -0.92, "RPBE": -0.18, "ωB97M-V": -0.99}, {"member": "hydroxylated β-Ga₂O₃(010), with 5.8 terminal OH and 5.8 bridging OH per nm²", "r²SCAN+rVV10": -1.15, "HSE06-D3(BJ)": -1.07, "rev-vdW-DF2": -0.93, "RPBE": 0.11, "ωB97M-V": -1.08}, {"member": "α-cristobalite SiO₂(101) with 4.9 single silanols per nm²", "r²SCAN+rVV10": -1.03, "CCSD(T) on a cluster": -0.99, "HSE06-D3(BJ)": -1.1, "rev-vdW-DF2": -0.93, "RPBE": -0.48, "ωB97M-V": -1.0}], "agreement": {"margin": 0.03, "all methods but CCSD(T) on a cluster and RPBE": {"on_each_member's_sign": {"agree": 8, "disagree": 0}, "on_each_pair's_order": {"agree": 21, "disagree": 1, "too_close_to_tell": 6}}, "all methods": {"on_each_member's_sign": {"agree": 7, "disagree": 1}, "on_each_pair's_order": {"agree": 10, "disagree": 13, "too_close_to_tell": 5}}, "HSE06-D3(BJ) against r²SCAN+rVV10": {"on_each_member's_sign": {"agree": 8, "disagree": 0}, "on_each_pair's_order": {"agree": 21, "disagree": 1, "too_close_to_tell": 6}, "mean_difference": -0.04, "mean_absolute_difference_as_percent_of_the_mean_size": 7.0, "mean_absolute_difference_in_changes_between_members_as_percent_of_their_mean_size": 37.4}, "rev-vdW-DF2 against r²SCAN+rVV10": {"on_each_member's_sign": {"agree": 8, "disagree": 0}, "on_each_pair's_order": {"agree": 21, "disagree": 0, "too_close_to_tell": 7}, "mean_difference": 0.149, "mean_absolute_difference_as_percent_of_the_mean_size": 13.0, "mean_absolute_difference_in_changes_between_members_as_percent_of_their_mean_size": 40.0}, "ωB97M-V against r²SCAN+rVV10": {"on_each_member's_sign": {"agree": 7, "disagree": 0}, "on_each_pair's_order": {"agree": 17, "disagree": 0, "too_close_to_tell": 4}, "mean_difference": 0.0314, "mean_absolute_difference_as_percent_of_the_mean_size": 3.9, "mean_absolute_difference_in_changes_between_members_as_percent_of_their_mean_size": 24.0}, "RPBE against r²SCAN+rVV10": {"on_each_member's_sign": {"agree": 7, "disagree": 1}, "on_each_pair's_order": {"agree": 10, "disagree": 12, "too_close_to_tell": 6}, "mean_difference": 0.917, "mean_absolute_difference_as_percent_of_the_mean_size": 80.3, "mean_absolute_difference_in_changes_between_members_as_percent_of_their_mean_size": 149.7}, "CCSD(T) on a cluster against r²SCAN+rVV10": {"on_each_member's_sign": {"agree": 2, "disagree": 0}, "on_each_pair's_order": {"agree": 1, "disagree": 0}, "mean_difference": 0.02, "mean_absolute_difference_as_percent_of_the_mean_size": 1.9, "mean_absolute_difference_in_changes_between_members_as_percent_of_their_mean_size": 40.0}}}, {"quantity": "the reaction energy, in eV"}]}